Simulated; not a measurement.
{"subject": "Diffusion of one Re adatom on Zr(0001)", "series": ["Adatoms on Zr(0001), in which the adatom changes", "Re adatoms on metals' close-packed faces, in which the substrate's metal changes"], "substrate": "The cell has Zr₆₄ and one adatom, in 12.74 × 12.74 Å at 60°, and is 22.8 Å high. It was cut from the hcp crystal (a = 3.185 Å in PBEsol, and r²SCAN+rVV10's c/a of 1.589), with close-packed rows along x, and its lowest 32 atoms are held. The clean slab was relaxed in each semilocal method, also from one random shake, which found nothing lower by over 0.02 eV. No other reconstruction was tried, whatever the real face does.", "method": {"PBEsol": "Plane-wave PAW in the DFT code, with a cutoff of 420 eV (the middle of a smooth one), 3 × 3 k-points centred on Γ, Gaussian smearing of 0.15 eV extrapolated to zero, and a dipole correction. Sites and saddles were run without spin, unless a test of each found a lower magnetic state. Each site and saddle is converged to 0.03 eV/Å on DFT's own forces, and each saddle's DFT curvature along its path is negative or nearly zero, unless a doubt says otherwise. Forces had an SCF tolerance of 1e-6 eV an atom, which is looser than the default. Each energy had the default, and the program's search for lower electronic states. In a magnetic slab that search keeps the order of the slab's moments.", "r²SCAN+rVV10": "Converged in the same way at its own lattice constant (+1.5%), with a cutoff of 450 eV. PBEsol's points didn't give its barriers, so it had a search of its own, from those paths.", "RPBE": "Converged in the same way at its own lattice constant (+2.4%), with a cutoff of 420 eV. Its points began at PBEsol's, and it had no search of its own for other sites or paths.", "search": "The learned potential PET-MAD-S v1.6.0 and then PET-OMAD-S v1.0.0, corrected to this case's 30 PBEsol points, proposed the structures. From 6 unlike places it found 1 site and traced 1 path between sites, and 2 exchanges with one surface atom, of which DFT followed the lowest if it came within about 0.6 eV of the hops. Every energy here is DFT's, but which sites a saddle joins, and the stability of each point in other directions, rest on that corrected potential.", "left_out": "The energies have no zero-point or thermal part, and no spin–orbit coupling. The cell is neutral, and the surface has no defects but those named."}, "known_errors": ["Against 87 measured barriers on flat faces, mostly of metals, r²SCAN+rVV10's median error is 26% (0.08 eV), more often too high than too low, which misses our mark of 20%. Between cases that share an adatom or a substrate and differ by over 0.1 eV, it has the right order in 169 of 186 pairs, with a mean error of 47% of the mean difference. The measurements have errors too, and those of different laboratories sometimes differ severalfold. On the 67 that all three have, the median errors are 25% in r²SCAN+rVV10, 26% in PBEsol and 19% in RPBE.", "Against 26 measured adsorption energies of metal atoms, nearly all on metals, r²SCAN+rVV10's median error is 26% (0.53 eV; always guessing the measured median gives 15%), and it binds too strongly in 21. That misses our mark of 10%.", "A harder search from other starts, begun on another potential, was made for 24 random cases of this sort. It changed none of 31 barriers by over 0.03 eV, and 2 more had a value in only one of the searches. Rearranged structures are only met by chance, and it met one over 0.1 eV below the usual search's lowest in 1 of those cases. In one its lowest site was 1.6 eV (20%) higher.", "In 15 random cases on flat metals, two more layers with a finer k-mesh and more vacuum changed barriers by a mean of 0.01 eV (2% of their mean size) and at most 0.03 eV, and adsorption energies by a mean of 0.04 eV (1% or less of their mean size) and at most 0.14 eV. In 1 case the larger cell gave no barrier. In one more the two cells' lowest sites were unlike structures, 2.8 eV apart.", "In 11 random cases on flat metals, a wider cell changed barriers by a mean of 0.01 eV (3% of their mean size) and at most 0.07 eV, and adsorption energies by a mean of 0.04 eV (1% of their mean size) and at most 0.11 eV. In one more the two cells' lowest sites were unlike structures, 1.1 eV apart."], "meanings": "An adsorption energy is from the clean slab and the free atom, and is negative where the atom binds. A barrier for hopping is the highest saddle on the lowest route that was found from the adatom's lowest site to a copy of it, less that site's energy. A structure counts as rearranged, and not as a site, if an atom of the slab has left its place, or if the adatom lies over 2 Å below where it would touch the slab from above (by covalent radii). In an exchange the adatom takes a surface atom's place, and that atom becomes the adatom. Its barrier also counts from the lowest site.", "doubts": ["Some of these results are doubtful; see the notes after them."], "energies_eV": {"barrier for hopping, in the easiest direction": {"PBEsol": 0.45, "r²SCAN+rVV10": 0.327, "RPBE": 0.376}, "barrier for exchange with a surface atom": {"PBEsol": 0.425, "r²SCAN+rVV10": 0.538, "RPBE": 0.644}, "adsorption energy": {"PBEsol": -7.063, "r²SCAN+rVV10": -5.999, "RPBE": -5.615}, "energy after an exchange, from the adatom's lowest site": {"PBEsol": -1.397}}, "agreement_between_methods": ["The barrier for hopping spans 0.123 eV among these 3 methods, or 32% of their mean size.", "The adsorption energy spans 1.448 eV among these 3 methods, or 23% of their mean size.", "Of the easiest hop and exchange, the easiest hop is lower in r²SCAN+rVV10 and RPBE, while exchange is lower in PBEsol.", "They agree on the sign of each energy that more than one of them gives."], "rates_per_second": {"about": "At 25, 100, 250 and 400 °C, for crossing one copy of that saddle from the site that its barrier counts from, by transition-state theory with no tunnelling or recrossing. Every method takes PBEsol's prefactors, which treat the adatom alone, on a held slab, as a quantum harmonic oscillator. The prefactors haven't been checked against measurements, and an error of 0.1 eV in a barrier changes a rate 49-fold at 25 °C and 5.6-fold at 400 °C.", "hopping, in the easiest direction": {"prefactor": "2.1e12, 2.1e12, 2.1e12, 2.1e12 (from vibrations of 2.2, 2.4 and 4.8 THz at the site, and 2.7 and 4.4 THz across the saddle)", "PBEsol": "5.3e4, 1.8e6, 9.9e7, 9.1e8", "r²SCAN+rVV10": "6.4e6, 8.2e7, 1.5e9, 7.6e9", "RPBE": "9.5e5, 1.8e7, 5.1e8, 3.3e9", "fastest_over_slowest": "1.2e2, 46, 15, 8.3"}, "exchange with a surface atom": {"prefactor": "2.1e12, 2.1e12, 2.1e12, 2.1e12 (assumed to be that for hopping in the easiest direction, so these rates may be tenfold off or more)", "PBEsol": "1.4e5, 3.9e6, 1.7e8, 1.4e9", "r²SCAN+rVV10": "1.7e3, 1.2e5, 1.4e7, 2.0e8", "RPBE": "2.8e1, 4.3e3, 1.3e6, 3.2e7", "fastest_over_slowest": "5.0e3, 9.1e2, 1.3e2, 44"}}, "routes_in_PBEsol": {"barrier for hopping, in the easiest direction": "Routes of this height span the whole plane. On the corrected potential one of them has 1 move, of 3.2 Å, and advances by (-3.2, 0.0) Å.", "barrier for exchange with a surface atom": "On the corrected potential the Zr atom that is pushed out ends 2.3 Å from where the adatom was."}, "sites_and_saddles_in_PBEsol": {"lowest site": {"place": "an fcc hollow (above no atom of the second layer)", "nearest_neighbours_A": "1 Zr at 2.48, 1 Zr at 2.49, 1 Zr at 2.51", "height_over_the_clean_slab's_outermost_atom_A": 1.6, "most_displaced_atom_of_the_slab": "Zr, by 0.19 Å", "adatom's_Hirshfeld_moment_muB": 0.0, "change_in_the_work_function_eV": -0.05, "atoms_around_the_adatom_A": "Re 0.00 0.00 0.00; Zr 1.50 0.96 -1.73; Zr -0.09 -1.80 -1.71; Zr -1.65 0.94 -1.65; Zr 2.97 -1.73 -1.46; Zr -0.10 3.64 -1.49; Zr -3.22 -1.77 -1.50"}, "saddle of the hop": {"energy_over_the_lowest_site_eV": 0.45, "place": "0.5 Å from an hcp hollow (above an atom of the second layer)", "nearest_neighbours_A": "1 Zr at 2.42, 2 Zr at 2.57", "height_over_the_clean_slab's_outermost_atom_A": 1.58, "most_displaced_atom_of_the_slab": "Zr, by 0.42 Å", "adatom's_Hirshfeld_moment_muB": 0.0, "change_in_the_work_function_eV": -0.05, "adatom's_rough_share_of_the_motion_along_the_path": 0.53, "atoms_around_the_adatom_A": "Re 0.00 0.00 0.00; Zr 1.17 -0.68 -2.00; Zr -0.54 2.07 -1.44; Zr -2.06 -0.58 -1.43; Zr 2.64 1.99 -1.40; Zr -0.41 -3.30 -1.40"}, "saddle of the exchange": {"energy_over_the_lowest_site_eV": 0.425, "nearest_neighbours_A": "1 Zr at 2.38, 1 Zr at 2.47, 1 Zr at 2.60, 1 Zr at 2.64, 1 Zr at 2.79", "height_over_the_clean_slab's_outermost_atom_A": 0.55, "most_displaced_atom_of_the_slab": "Zr, by 0.89 Å", "adatom's_Hirshfeld_moment_muB": 0.0, "change_in_the_work_function_eV": 0.0, "adatom's_rough_share_of_the_motion_along_the_path": 0.58, "atoms_around_the_adatom_A": "Re 0.00 0.00 0.00; Zr -1.24 -2.02 -0.23; Zr 1.03 2.12 -0.74; Zr 2.13 -1.44 -0.33; Zr -2.31 1.20 -0.42; Zr 0.54 -0.47 -2.69; Zr -2.50 -0.66 -2.86; Zr -0.93 2.30 -2.98"}, "end of the exchange": {"energy_over_the_lowest_site_eV": -1.397, "place": "in the place of the atom that it pushed out", "nearest_neighbours_A": "1 Zr at 2.41, 1 Zr at 2.66, 2 Zr at 2.85", "height_over_the_clean_slab's_outermost_atom_A": -0.35, "most_displaced_atom_of_the_slab": "Zr, by 1.94 Å, with its neighbours 1 Re at 2.41, 1 Zr at 3.05, 1 Zr at 3.06 Å", "adatom's_Hirshfeld_moment_muB": 0.0, "change_in_the_work_function_eV": -0.39, "atoms_around_the_adatom_A": "Re 0.00 0.00 0.00; Zr -0.94 -0.54 2.15; Zr 1.35 0.80 -2.14; Zr 1.11 -2.58 0.43; Zr -1.68 2.26 0.43; Zr 2.93 -0.09 0.45; Zr 1.38 2.60 0.45; Zr -0.39 -1.97 -2.21; Zr -1.91 0.67 -2.21; Zr -3.31 -0.22 0.25; Zr -1.86 -2.76 0.25; Zr 2.82 -1.94 -2.02; Zr -0.28 3.44 -2.02"}}, "in_the_other_searches": {"r²SCAN+rVV10": {"lowest site": {"place": "0.3 Å from a bridge", "nearest_neighbours_A": "1 Zr at 2.46, 1 Zr at 2.47, 1 Zr at 2.69", "size_of_the_adatom's_moment_muB": 0.08}, "saddle of the easiest hop": {"place": "0.5 Å from an hcp hollow (above an atom of the second layer)", "nearest_neighbours_A": "1 Zr at 2.43, 1 Zr at 2.58, 1 Zr at 2.59", "size_of_the_adatom's_moment_muB": 0.05}}}, "clean_surface": {"work_function_eV": {"PBEsol": 4.28, "r²SCAN+rVV10": 4.06, "RPBE": 4.03}, "top_layer's_d_band_centre_from_the_Fermi_level_eV": {"PBEsol": {"Zr": 1.35}}, "largest_Hirshfeld_moment_of_an_atom_muB": {"PBEsol": 0.0, "r²SCAN+rVV10": 1.06, "RPBE": 0.62}}, "free_atom": {"moment_muB": {"PBEsol": 5.0, "r²SCAN+rVV10": 5.0, "RPBE": 5.0}}, "notes_on_the_results": {"doubts": ["The search met a structure in which the atom has gone beneath the surface, or displaced or reacted with its atoms, and which is 1.15 eV lower in r²SCAN+rVV10. So any barriers are those of a metastable adatom, and the barrier to that structure, which wasn't calculated, may be lower.", "For the lowest site, saddle of the hop, saddle of the exchange and clean slab, the program warned in RPBE that it couldn't confirm the electronic state as the lowest.", "The clean slab is magnetic in r²SCAN+rVV10 (up to 1.06 μB on an atom) and RPBE (up to 0.62 μB on an atom), but not in PBEsol. That magnetism may be an error of the functional, which its values then carry."]}, "run_times": ["r²SCAN+rVV10 relaxation of a bulk metal in the DFT code (2 atoms): 15 s on 8 vCPUs (AMD EPYC).", "r²SCAN+rVV10 relaxation of a clean slab (64 atoms): 4,417 s on 16 vCPUs (AMD EPYC).", "PBEsol relaxation of a bulk metal in the DFT code (2 atoms): 10 s on 8 vCPUs (AMD EPYC).", "PBEsol relaxation of a clean slab, 2 runs (64 atoms): 70 to 541 s each on 16 vCPUs (AMD EPYC).", "search for sites and paths on the learned potential PET-MAD-S v1.6.0 (65 atoms): 140 s on 8 vCPUs (Intel Xeon).", "PBEsol single points that steer the search in the DFT code, 7 runs (65 atoms): 9 to 23 s each on one H100.", "search for sites and paths on the learned potential PET-OMAD-S v1.0.0, corrected to the DFT points so far, 7 runs (65 atoms): 125 to 349 s each on 8 vCPUs (AMD EPYC, Intel Xeon).", "PBEsol points that settle a minimum, and its search for lower states, in the DFT code, 3 runs (65 atoms): 33 to 47 s each on one H100.", "PBEsol points that settle a saddle, and its search for lower states, in the DFT code, 2 runs (65 atoms): 43 to 57 s each on one H100.", "PBEsol single point of a clean slab, with the search for lower states, in the DFT code (64 atoms): 431 s on 16 vCPUs (AMD EPYC).", "PBEsol states of a free atom in the DFT code (1 atoms): 11 s on 8 vCPUs (AMD EPYC).", "PBEsol single points for the adatom's vibrations in the DFT code, 2 runs (65 atoms): 25 to 32 s each on one H100.", "r²SCAN+rVV10 single point of a clean slab, with the search for lower states, in the DFT code (64 atoms): 990 s on 16 vCPUs (AMD EPYC).", "r²SCAN+rVV10 states of a free atom in the DFT code (1 atoms): 34 s on 8 vCPUs (AMD EPYC).", "r²SCAN+rVV10 points that settle a minimum, and its search for lower states, in the DFT code, 3 runs (65 atoms): 70 to 121 s each on one H100.", "r²SCAN+rVV10 points that settle a saddle, and its search for lower states, in the DFT code, 2 runs (65 atoms): 82 to 133 s each on one H100.", "r²SCAN+rVV10 single points that steer the search in the DFT code, 2 runs (65 atoms): 26 to 53 s each on one H100.", "RPBE relaxation of a bulk metal in the DFT code (2 atoms): 9 s on 8 vCPUs (AMD EPYC).", "RPBE relaxation of a clean slab, 2 runs (64 atoms): 153 to 916 s each on 16 vCPUs (Intel Xeon).", "RPBE single point of a clean slab, with the search for lower states, in the DFT code (64 atoms): 1,692 s on 16 vCPUs (Intel Xeon).", "RPBE states of a free atom in the DFT code (1 atoms): 10 s on 8 vCPUs (AMD EPYC).", "RPBE points that settle a minimum, and its search for lower states, in the DFT code, 2 runs (65 atoms): 60 to 78 s each on one H100.", "RPBE points that settle a saddle, and its search for lower states, in the DFT code, 2 runs (65 atoms): 65 to 85 s each on one H100."]}